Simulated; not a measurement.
{"material": "amorphous SiO₂/largely crystalline HfO₂ with an oxide layer of Ra", "family": "dipole layers between amorphous silica and largely crystalline hafnia", "design": {"dopant": "Ra", "codopant": null, "share": 50}, "added_cations_1e14_per_cm2": {"Ra": 7.26}, "method": "Learned potentials made this structure. NEP89 quenched the two films, and PET-MAD relaxed them, and then, with every mass set to 25 u, melted the middle of the stack at 5000 K, held it at 3200 K for 4.5 ps, cooled it to 1400 K in 9 ps and then to 100 K, and relaxed it. r²SCAN at 500 eV (PAW, Γ point, dipole correction) then relaxed it for up to 12 steps, towards 0.12 eV/Å. Atoms tagged 0 stayed where the potentials put them, and those tagged 2 moved as one body. The undoped stacks' and crystalline oxides' values were calculated beforehand in the DFT code, with the same PAW files. A threshold shift is the vacuum step of a blank, which is the same stack with a layer of HfO₂, less this stack's.", "check_against_measurements": "This method missed its check: for six elements, differences between mean shifts were 0.32 V off, where 0.25 was allowed and predicting no change gives 0.44. That supports a large change's direction, and not its size. The other quantities are unchecked. No measured shift was compared for Ra.", "limits": "There is no silicon channel, gate metal or fixed charge, and the layer was put at the interface by hand. The potentials have no explicit long-range electrostatics. PET-MAD's energies favour large dipoles more than r²SCAN's do, so it probably exaggerates differences between layers. The slab's free faces can set its gap. The melt's height is fixed by an assumed volume for each oxide, which the added thickness mostly repeats.", "note": "This is one small glass. Its step scatters from glass to glass by 0.6 to 1.2 V, depending on the layer, so only the mean of many is a prediction. A state's shares are as the DFT code divides it among the atoms, and another division would give other shares.", "zero_of_the_shifts": "The blank only adds HfO₂ to HfO₂, which should shift nothing, yet its vacuum step lies 0.26 ± 0.05 V from that of the stack with no layer, for an unknown cause. So the zero of these shifts is unsure by about that much, and those from the blank were mostly more negative than the measured ones.", "threshold_shift_of_all_cells_V": {"mean": -1.057, "standard_error": 0.083, "cells": 127, "mean_from_the_stack_with_no_layer": -0.793}, "r2SCAN": {"vacuum_step_hafnia_less_silica_eV": -0.85, "slab_gap_eV": 4.081, "highest_filled_state_shares": {"O": 0.94, "Si": 0.0, "Hf": 0.04, "Ra": 0.02}, "lowest_empty_state_shares": {"O": 0.57, "Si": 0.03, "Hf": 0.08, "Ra": 0.32}, "threshold_shift_V": -0.578, "largest_force_left_eV_per_angstrom": 0.104, "dopants": {"Ra": {"effective_coordination_number": 5.94, "oxygen_bond_angstrom": 2.775, "share_of_its_oxygens_on_Si": 0.36, "share_of_its_oxygens_on_Hf": 0.67}}, "Si_O_Si_bridges": 44, "oxygens_on_one_Si": 8, "O_O_bonds": 0}, "structure_from_the_learned_potentials": {"cell_angstrom": [10.5, 10.5, 30.0], "elements": "O Si Si Si O O O Si O O O Si Si O Si O Si Si Si O Si O O Si O O O Si Si O O O O O Si O O Si O O Si O O O O Si O O Si O O O O Si O Si O O O Si Si O O Si O O O O O O O O O O O O O O O Hf O O O Hf O O O Hf O O Hf O Hf O O O O Hf O O O Hf O O Hf O O Hf Hf Hf O O O Hf O Hf O O O O O Hf Hf Hf Hf O O O Hf Hf O O Hf O O O Hf Hf Hf O Hf O O O O O Ra Ra Ra O Ra Ra O Ra O Ra O O O Ra", "tags": "0011110000011011100100011010011000111010011111001101010011111000110111101221211111121212122121112112222112212112212122121212211112221222112122211111111111111111", "positions_angstrom": [[3.377, 3.662, 5.945], [4.443, 4.417, 6.928], [7.305, 6.78, 8.989], [2.548, 1.131, 13.924], [7.74, 6.22, 13.241], [1.16, 7.423, 12.573], [4.053, 10.207, 8.393], [3.452, 9.07, 7.39], [10.32, 10.194, 5.758], [0.429, 7.787, 7.041], [9.6, 4.135, 7.256], [5.89, 9.27, 11.991], [4.319, 10.437, 9.963], [0.727, 4.237, 5.301], [5.554, 1.397, 13.718], [6.231, 1.554, 15.141], [0.19, 7.561, 11.349], [1.226, 7.245, 8.39], [0.24, 4.218, 8.375], [6.085, 6.71, 15.27], [5.361, 7.169, 6.873], [0.87, 9.965, 8.213], [9.397, 2.346, 5.267], [8.566, 9.194, 10.28], [0.704, 1.312, 10.072], [4.699, 8.564, 6.486], [7.724, 2.356, 10.271], [9.644, 3.925, 5.669], [10.428, 0.563, 8.888], [9.669, 8.864, 11.441], [9.05, 10.5, 9.514], [4.219, 6.012, 6.806], [7.773, 5.666, 7.9], [6.551, 6.678, 5.881], [2.02, 1.607, 10.95], [5.313, 3.634, 10.7], [10.025, 3.776, 9.773], [0.819, 9.331, 6.713], [2.726, 10.047, 14.126], [2.749, 7.837, 8.228], [1.814, 3.294, 6.147], [8.342, 8.026, 9.196], [2.971, 0.336, 10.716], [5.582, 10.371, 13.114], [5.909, 7.898, 12.852], [6.937, 7.391, 14.07], [6.019, 4.172, 6.536], [0.948, 5.666, 8.486], [6.223, 2.329, 10.898], [5.464, 1.051, 10.221], [9.992, 1.498, 7.635], [9.637, 6.31, 11.367], [1.41, 1.772, 5.737], [3.865, 4.095, 10.049], [2.364, 9.515, 6.262], [7.235, 5.285, 6.391], [7.896, 8.533, 14.573], [2.736, 2.976, 10.539], [0.806, 7.761, 9.873], [9.028, 3.135, 10.909], [8.131, 5.849, 11.706], [4.112, 3.984, 8.453], [5.928, 7.349, 8.401], [10.37, 1.303, 6.053], [7.094, 6.283, 10.536], [9.804, 2.403, 12.082], [1.483, 3.366, 7.745], [7.292, 9.548, 11.232], [4.781, 9.102, 10.824], [8.227, 4.273, 11.771], [3.429, 5.494, 10.614], [8.346, 4.826, 5.274], [1.731, 1.57, 12.567], [3.434, 5.36, 22.915], [10.433, 0.109, 22.912], [3.506, 6.67, 18.653], [6.933, 7.887, 22.725], [3.336, 1.208, 19.016], [3.234, 5.688, 16.127], [3.466, 7.571, 20.529], [5.075, 3.719, 20.219], [1.042, 7.398, 16.114], [3.868, 8.469, 16.396], [10.434, 3.886, 24.301], [8.692, 7.091, 20.937], [8.682, 2.592, 24.672], [7.552, 9.486, 19.478], [1.684, 1.222, 23.195], [1.661, 6.611, 21.124], [5.183, 7.844, 24.68], [3.434, 3.884, 24.298], [7.07, 1.713, 18.758], [5.185, 1.222, 23.195], [10.213, 9.689, 19.796], [4.953, 8.93, 20.376], [1.718, 10.323, 17.334], [3.432, 2.633, 22.711], [0.042, 1.038, 16.463], [5.304, 6.468, 21.019], [1.688, 5.032, 24.732], [3.434, 0.106, 22.909], [8.684, 6.478, 23.212], [1.683, 2.592, 24.666], [5.21, 1.364, 21.093], [4.73, 6.683, 16.84], [8.684, 10.289, 24.729], [10.434, 5.362, 22.919], [6.78, 2.534, 20.6], [10.433, 9.142, 24.307], [1.55, 0.247, 19.405], [2.094, 8.937, 20.055], [5.184, 2.591, 24.667], [10.426, 2.637, 22.714], [2.011, 9.114, 15.775], [5.184, 5.031, 24.73], [0.083, 7.838, 20.552], [10.425, 7.889, 22.726], [8.681, 7.846, 24.687], [0.148, 9.919, 15.299], [6.932, 2.635, 22.712], [7.6, 4.296, 19.771], [8.683, 1.225, 23.197], [6.776, 8.062, 20.573], [5.186, 6.474, 23.208], [6.935, 3.884, 24.3], [8.582, 1.546, 20.966], [0.85, 4.472, 17.027], [0.213, 6.809, 18.83], [3.435, 2.521, 20.585], [3.434, 9.14, 24.304], [6.936, 5.36, 22.917], [1.685, 10.287, 24.726], [1.634, 6.134, 17.53], [5.183, 10.287, 24.727], [1.681, 7.846, 24.679], [8.686, 5.033, 24.733], [8.765, 0.531, 19.191], [5.966, 5.288, 19.398], [6.934, 9.14, 24.306], [2.437, 3.822, 19.519], [1.684, 6.475, 23.209], [6.935, 0.107, 22.912], [3.432, 7.885, 22.724], [6.419, 7.159, 18.643], [5.491, 4.833, 17.521], [9.575, 2.337, 15.32], [3.227, 3.15, 17.056], [5.265, 10.208, 18.102], [8.922, 8.027, 16.933], [3.998, 1.885, 13.79], [9.018, 0.274, 13.4], [10.477, 3.931, 20.227], [0.076, 1.558, 18.548], [0.342, 4.052, 13.885], [1.7, 1.397, 21.052], [3.508, 6.625, 12.727], [1.736, 1.808, 15.165], [6.375, 2.166, 12.53], [8.815, 0.208, 17.161], [7.516, 3.252, 16.56]]}, "structure_after_r2SCAN": {"cell_angstrom": [10.5, 10.5, 30.0], "elements": "O Si Si Si O O O Si O O O Si Si O Si O Si Si Si O Si O O Si O O O Si Si O O O O O Si O O Si O O Si O O O O Si O O Si O O O O Si O Si O O O Si Si O O Si O O O O O O O O O O O O O O O Hf O O O Hf O O O Hf O O Hf O Hf O O O O Hf O O O Hf O O Hf O O Hf Hf Hf O O O Hf O Hf O O O O O Hf Hf Hf Hf O O O Hf Hf O O Hf O O O Hf Hf Hf O Hf O O O O O Ra Ra Ra O Ra Ra O Ra O Ra O O O Ra", "tags": "0011110000011011100100011010011000111010011111001101010011111000110111101221211111121212122121112112222112212112212122121212211112221222112122211111111111111111", "positions_angstrom": [[3.377, 3.662, 5.945], [4.443, 4.417, 6.928], [7.32, 6.789, 8.982], [2.627, 1.154, 13.713], [8.013, 6.365, 13.134], [1.194, 7.362, 12.558], [4.053, 10.207, 8.393], [3.452, 9.07, 7.39], [10.32, 10.194, 5.758], [0.429, 7.787, 7.041], [9.6, 4.135, 7.256], [5.938, 9.255, 11.955], [4.346, 10.442, 9.955], [0.727, 4.237, 5.301], [5.599, 1.409, 13.592], [6.151, 1.648, 15.063], [0.242, 7.526, 11.325], [1.226, 7.245, 8.39], [0.24, 4.218, 8.375], [6.16, 6.484, 15.003], [5.361, 7.169, 6.873], [0.87, 9.965, 8.213], [9.397, 2.346, 5.267], [8.604, 9.17, 10.288], [0.768, 1.36, 9.964], [4.699, 8.564, 6.486], [7.69, 2.466, 10.098], [9.644, 3.925, 5.669], [10.428, 0.563, 8.888], [9.661, 8.78, 11.462], [9.085, 10.493, 9.544], [4.219, 6.012, 6.806], [7.773, 5.666, 7.9], [6.551, 6.678, 5.881], [2.051, 1.628, 10.864], [5.319, 3.644, 10.69], [10.034, 3.77, 9.754], [0.819, 9.331, 6.713], [2.855, 10.083, 13.895], [2.749, 7.837, 8.228], [1.814, 3.294, 6.147], [8.35, 8.043, 9.16], [3.0, 0.348, 10.703], [5.686, 10.346, 13.105], [5.988, 7.851, 12.747], [7.017, 7.369, 13.966], [6.019, 4.172, 6.536], [0.948, 5.666, 8.486], [6.241, 2.344, 10.808], [5.485, 1.068, 10.138], [9.992, 1.498, 7.635], [9.768, 6.222, 11.184], [1.41, 1.772, 5.737], [3.881, 4.126, 10.056], [2.364, 9.515, 6.262], [7.235, 5.285, 6.391], [7.794, 8.568, 14.626], [2.76, 2.99, 10.462], [0.823, 7.814, 9.846], [9.005, 3.096, 10.844], [8.276, 5.831, 11.634], [4.112, 3.984, 8.453], [5.928, 7.349, 8.401], [10.37, 1.303, 6.053], [7.176, 6.247, 10.509], [9.728, 2.227, 11.927], [1.483, 3.366, 7.745], [7.322, 9.573, 11.191], [4.813, 9.12, 10.806], [8.316, 4.255, 11.786], [3.44, 5.495, 10.674], [8.346, 4.826, 5.274], [1.705, 1.632, 12.453], [3.673, 5.538, 22.578], [10.672, 0.287, 22.575], [3.691, 6.821, 18.378], [7.172, 8.065, 22.388], [3.603, 1.367, 18.7], [3.424, 5.711, 15.875], [3.702, 7.756, 20.2], [5.339, 3.932, 20.122], [1.29, 7.468, 16.061], [4.125, 8.517, 16.051], [10.673, 4.064, 23.964], [8.914, 7.23, 20.644], [8.921, 2.77, 24.335], [7.797, 9.599, 19.108], [1.922, 1.4, 22.858], [1.916, 6.747, 20.812], [5.422, 8.022, 24.343], [3.673, 4.062, 23.96], [7.286, 1.809, 18.468], [5.424, 1.399, 22.858], [10.448, 9.737, 19.335], [5.185, 9.087, 19.976], [2.038, 10.453, 17.077], [3.671, 2.811, 22.374], [0.267, 1.16, 16.217], [5.53, 6.652, 20.717], [1.926, 5.21, 24.394], [3.672, 0.284, 22.572], [8.922, 6.656, 22.875], [1.922, 2.77, 24.328], [5.432, 1.519, 20.765], [4.899, 6.732, 16.614], [8.923, 10.466, 24.392], [10.673, 5.54, 22.582], [7.009, 2.653, 20.27], [10.671, 9.319, 23.97], [1.817, 0.402, 19.098], [2.282, 9.117, 19.864], [5.422, 2.769, 24.33], [10.665, 2.815, 22.376], [2.201, 9.16, 15.6], [5.423, 5.209, 24.393], [0.33, 7.935, 20.21], [10.663, 8.066, 22.389], [8.92, 8.023, 24.35], [0.35, 9.979, 15.141], [7.171, 2.813, 22.375], [7.851, 4.376, 19.366], [8.922, 1.403, 22.86], [6.987, 8.226, 20.212], [5.425, 6.651, 22.871], [7.174, 4.062, 23.963], [8.815, 1.676, 20.664], [0.975, 4.473, 16.616], [0.412, 6.757, 18.603], [3.674, 2.721, 20.206], [3.672, 9.318, 23.967], [7.174, 5.538, 22.58], [1.924, 10.465, 24.388], [1.84, 6.022, 17.315], [5.421, 10.465, 24.389], [1.92, 8.023, 24.342], [8.924, 5.211, 24.396], [9.006, 0.656, 18.878], [6.211, 5.404, 19.142], [7.173, 9.317, 23.969], [2.729, 4.034, 19.077], [1.923, 6.652, 22.872], [7.173, 0.285, 22.575], [3.67, 8.063, 22.386], [6.643, 7.263, 18.316], [5.653, 4.877, 17.334], [9.717, 2.356, 15.069], [3.592, 3.132, 16.62], [5.578, 10.357, 17.608], [9.196, 8.169, 16.812], [4.06, 1.927, 13.483], [8.898, 0.271, 13.441], [10.679, 4.051, 19.942], [0.313, 1.678, 18.282], [0.445, 4.018, 13.632], [1.948, 1.619, 20.718], [3.584, 6.649, 12.861], [1.918, 1.884, 14.97], [6.487, 2.12, 12.418], [9.001, 0.374, 16.874], [7.732, 3.38, 16.353]]}, "run_times": ["melt and quench of 2 cells with the learned potential PET-MAD, 64 runs (160 atoms): 1,939 to 7,159 s each on 4 vCPUs (AMD EPYC, Intel Xeon).", "r²SCAN relaxation, 127 runs (160 atoms): 325 to 2,593 s each on 16 vCPUs (AMD EPYC, Intel Xeon).", "HSE06 single point, 4 runs (160 atoms): 514 to 801 s each on 16 vCPUs (AMD EPYC, Intel Xeon)."]}